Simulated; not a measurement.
{"formula": "MgFeCo2C", "space_group": "C2/m", "property": "band gap", "method": {"name": "HSE06, without phonons or spin–orbit coupling", "program": "dft", "known_error": "In our tests HSE06 closed several narrow gaps, of up to 0.3 eV, and an optical one of 0.75 eV. A zero can also be false where the real crystal has a lower symmetry."}, "notes": ["The remaining notes are on the crystal's structure and ground state.", "r²SCAN puts the magnetic metals Cr, Fe and Co too low in energy beside many of their compounds, so one that has been made can seem unstable, most of all where that element is among its competing phases.", "r²SCAN can give a metal moments that are too large, or that the real one lacks, and can choose the wrong order."], "structure": {"cell": {"a": 5.4, "b": 5.48, "c": 3.832, "beta": 93.09}, "sites": [["Mg", "2a", 0, 0, 0], ["Fe", "2b", 0, 0.5, 0], ["Co", "4f", 0.25, 0.25, 0.5], ["C", "2d", 0, 0.5, 0.5]], "relaxed_in": "r²SCAN", "starting_structure": "a calculated one from the Alexandria database"}, "values": {"band_gap_eV": 0.0}, "ground_state": {"method": "r²SCAN", "program": "dft", "energy_above_hull_meV_per_atom": 164, "band_gap_eV": 0.0, "magnetic_order": "antiferromagnetic"}, "notes_on_the_results": {"notes": ["The remaining notes are on the crystal's structure and ground state.", "The crystal's relaxation began in space group P4/mmm with 5 atoms in the primitive cell, and didn't keep that symmetry."]}, "run_times": {"this_property": ["HSE06 single point with band energies (10 atoms, 5×5×5 k-mesh, bands at 9 k-points, spin-polarised): 54 s on 16 vCPUs (AMD EPYC).", "HSE06 single point (10 atoms, 5×5×5 k-mesh, spin-polarised): 25 s on 16 vCPUs (AMD EPYC).", "Together these used 21 vCPU-minutes."]}}